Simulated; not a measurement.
{"property": "formation energy and charge levels of a defect in a 2D semiconductor or insulator", "host": "monolayer WS₂ (2H)", "formula": "WS2", "defect": "an adatom of K", "symbol": "K_ad", "series": ["Adatoms on monolayer WS₂, with what is put in changing", "Monolayers with K as an adatom, with the host changing", "K_ad in monolayer WS₂, with the biaxial strain changing"], "method": "Plane-wave PAW DFT in our DFT code, on a free-standing monolayer that repeats only in its plane, with no symmetry and no vibrations. r²SCAN+rVV10 made 70 rough relaxations in a cell of 48 sites at one k-point, from different sites, remade bonds, random moves and net spins, and from the lowest neutral shapes among 120 relaxations in the learned potential PET-MAD and in another. r²SCAN+rVV10 relaxed the lowest few at each charge in the main cell of 108 sites at Γ, and HSE06, which has no dispersion here, relaxed the lowest few of those, and each charge's shape at the next. r²SCAN+rVV10 also tried HSE06's lowest. rev-vdW-DF2 relaxed only r²SCAN+rVV10's lowest, or failing that HSE06's. Each of these three functionals has its own lattice, which is held. Forces were brought under 0.025 eV/Å. The charges from −2 to +2 were tried. The screened hybrid is a single point on HSE06's structure. It is r²SCAN with a share of exact exchange that follows the sheet's calculated screening, from 7% at short range to 100% at long range. Spin–orbit coupling is only in the values that name it, which are single points with any moment along the normal. Each listed charge's lowest state in the main cell was tested by our DFT code's search for lower electronic states. A charged cell is corrected to a lone defect by our own form of the dielectric-slab correction (after Komsa and others, Phys. Rev. X 4, 031044), with r²SCAN+rVV10's static polarisabilities and the far atoms' potentials. The large cell has 243 sites.", "lab_check_and_known_error": "This kind missed its lab check for levels, sites and ionisation energies, and passed it for the type of doping. The levels were measured by tunnelling in Mo and W dichalcogenides on substrates, while these sheets are free, and are themselves uncertain by 0.1 to 0.35 eV. With spin–orbit shifts added, HSE06's one-electron levels missed 21 measured depths by 0.30 eV on average (14% of the gap, against a mark of 10%), mostly by being shallower, and ordered 87% of clearly different pairs rightly. Its charge transition levels missed 12 by 0.29 eV (15%), the screened hybrid's by 0.27 (14%), and both ordered only 55% rightly. HSE06 had the measured type of doping in 24 of 26 cases, and the site, shape or spin in 10 of 14, some of them measured on thicker crystals, and two hosts' ionisation energies missed by 3% on average. Before doubtful measurements were set aside those were 25 of 29, 10 of 15 and, for three hosts, 6%. No formation energy was checked against a measurement. In r²SCAN+rVV10, and mostly in Mo and W dichalcogenides, a cell about twice as large moved formation energies and levels by 0.02 eV on average (under 1% of the mean energy or gap), though a shallow carrier's can move by 0.2. In that functional VASP repeated 49 formation energies to 0.02 eV on average (0.7% of their mean size), and 99 levels to under 0.01 eV (0.3% of the gap). In 59 cases from across this kind, a search with three times the starts found an HSE06 state that was over 0.1 eV lower (4% of a typical gap) at 10 of 195 charges, by up to 0.85 eV, though at none in a Mo or W dichalcogenide.", "definitions": "A defect counts as named while its guests stay near their sites and no other atom leaves its own by most of a bond. Other defects of the same atoms, such as swaps, weren't searched in full. Charge transition levels are thermodynamic, between the lowest shapes and spins found at each charge, and include the weakly screened energy of charging a sheet in vacuum. Of the band gaps, only the screened hybrid's and G₀W₀'s have that energy too, so a level just beyond another method's edge (a negative depth) can be inside a free sheet's gap. The screened hybrid's depths can be a few tenths of an eV too large, as its gap is mostly wider than G₀W₀'s and lacks spin–orbit coupling. A substrate or a dielectric would narrow the gap, and make donors and acceptors shallower. A carrier spreads over the cell if its mean weight on the outer half of the atoms is over 60% of that on all. A charge that is only such a carrier isn't counted, and a method that doesn't hold a charge has no value for its levels. A defect that is positive at mid-gap acts as a donor, and one that is negative as an acceptor, while a neutral one may still be a deep trap. There two charges are given where a level lies within 0.1 eV, and a neutral defect's spread carrier counts as given up. The screening length is 2π times the in-plane polarisability. One-electron levels are Kohn–Sham eigenvalues above that method's valence band, aligned by the far atoms with no charge correction. They're among the ten bands on either side of the last filled one, less those that spread over the cell. Without spin or spin–orbit coupling each holds two electrons. HSE06's solid reservoirs have r²SCAN+rVV10's cells, which are scaled to its own minimum unless they hold layers, chains or molecules. In a limit that is rich in one of the host's elements, the monolayer sets the other's, and no further compound is considered. A method in which the monolayer is unstable against its elements has no such limits. Heights count from the bent sheet, and nearest atoms are in Å from the defect's middle, with z along the normal. Moments are Hirshfeld's. A small v is a vacancy.", "notes": ["At the charge +2, r²SCAN+rVV10 didn't hold a further hole at the defect.", "At the charge -1, r²SCAN+rVV10 didn't hold a further electron at the defect.", "At the charge -2, r²SCAN+rVV10 didn't hold a further electron at the defect."], "host_values": {"lattice_constants_Å": {"HSE06": [3.159], "r²SCAN+rVV10": [3.17], "rev-vdW-DF2": [3.173]}, "bonds_in_HSE06_Å": {"W–S": [2.4]}, "band_gap_eV": {"HSE06": 2.36, "screened hybrid": 2.93, "r²SCAN+rVV10": 1.97, "rev-vdW-DF2": 1.86, "r²SCAN+rVV10 with spin–orbit coupling": 1.71, "G₀W₀ from r²SCAN, on HSE06's structure": 2.7}, "valence_band_from_the_vacuum_eV": {"HSE06": -6.11, "screened hybrid": -6.43, "r²SCAN+rVV10": -5.95, "rev-vdW-DF2": -5.93, "r²SCAN+rVV10 with spin–orbit coupling": -5.72}, "static_screening_length_in_r²SCAN+rVV10_Å": 37.7, "formation_energy_eV_per_formula_unit": {"HSE06": -2.74, "r²SCAN+rVV10": -2.55, "rev-vdW-DF2": -2.49}}, "formation_energy_when_neutral_eV": {"caution": "Some of these results are doubtful; see the notes after them.", "from bcc K": {"HSE06": -0.37, "r²SCAN+rVV10": -0.72, "rev-vdW-DF2": -0.53, "r²SCAN+rVV10 in the large cell": -0.71}, "notes_on_the_results": {"caution": ["A carrier spreads over the cell, so this value depends on the cell's size. In r²SCAN+rVV10 it moves by +0.31 eV from Γ to the zone's boundary."]}}, "energy_released_as_the_free_neutral_atom_joins_the_sheet_eV": {"HSE06": 1.21, "r²SCAN+rVV10": 1.63, "rev-vdW-DF2": 1.36, "r²SCAN+rVV10 in the large cell": 1.63}, "charge_with_the_Fermi_level_at_mid_gap": {"HSE06": "+1", "screened hybrid": "+1", "r²SCAN+rVV10": "+1", "rev-vdW-DF2": "+1"}, "charges_stable_within_the_gap": {"HSE06": [1, 0], "screened hybrid": [1, 0]}, "charge_transition_levels": [{"transition": "(+1/0)", "caution": "Some of these results are doubtful; see the notes after them.", "from_the_vacuum_eV": {"HSE06": -4.2, "screened hybrid": -4.25, "r²SCAN+rVV10": -4.36, "rev-vdW-DF2": -4.43, "r²SCAN+rVV10 with spin–orbit coupling": -4.38, "r²SCAN+rVV10 in the large cell": -4.31}, "above_the_valence_band_eV": {"HSE06": 1.92, "screened hybrid": 2.18, "r²SCAN+rVV10": 1.59, "rev-vdW-DF2": 1.5, "r²SCAN+rVV10 with spin–orbit coupling": 1.34, "r²SCAN+rVV10 in the large cell": 1.64}, "below_the_conduction_band_eV": {"HSE06": 0.44, "screened hybrid": 0.75, "r²SCAN+rVV10": 0.38, "rev-vdW-DF2": 0.37, "r²SCAN+rVV10 with spin–orbit coupling": 0.37, "r²SCAN+rVV10 in the large cell": 0.33}, "notes_on_the_results": {"caution": ["A carrier spreads over the cell, so this is a shallow, band-like level whose depth is mostly set by the cell's size, above all in the screened hybrid. In r²SCAN+rVV10 it moves by +0.31 eV from Γ to the zone's boundary."]}}], "agreement_of_the_methods": "HSE06, r²SCAN+rVV10 and rev-vdW-DF2 agree on the sign of the formation energy from the elements, and span 0.35 eV, or 49% of the largest. HSE06, screened hybrid, r²SCAN+rVV10 and rev-vdW-DF2 agree on its charge at mid-gap. From the vacuum, the 4 functionals' (+1/0) levels span 0.23 eV, or 10% of HSE06's gap.", "states": [{"charge": 1, "method": "HSE06", "net_spin_μB": 0, "structure": "One K lies 2.67 Å beyond the sheet's outer plane of atoms, in line with a site of W along the normal, with 3 S at 3.25 Å and 1 W at 4.23 Å.", "Bader_charges_e": ["K +0.93"], "one_electron_levels_in_the_gap_eV": {"HSE06": [], "r²SCAN+rVV10 with spin–orbit coupling": []}, "charge_correction_eV": 1.17, "nearest_atoms": ["K 0.00 0.00 4.24", "S 0.00 1.84 1.56", "S 1.59 -0.92 1.56", "S -1.59 -0.92 1.56", "W 0.00 0.00 0.01"], "next_states_found": [{"higher_by_eV": {"HSE06": 0.03}, "net_spin_μB": 0, "structure": "One K lies 2.71 Å beyond the sheet's outer plane of atoms, in a hollow, with 3 S at 3.27 Å."}]}, {"charge": 0, "method": "HSE06", "net_spin_μB": 1, "structure": "One K lies 2.51 Å beyond the sheet's outer plane of atoms, in line with a site of W along the normal, with 3 S at 3.13 Å and 1 W at 4.07 Å.", "largest_moments_μB": ["W 0.11", "W 0.07", "W 0.07", "W 0.07", "W 0.07", "W 0.07", "W 0.07"], "Bader_charges_e": ["K +0.91"], "electrons_spread_over_the_cell": 1, "one_electron_levels_in_the_gap_eV": {"HSE06": [], "r²SCAN+rVV10 with spin–orbit coupling": []}, "nearest_atoms": ["K 0.00 0.00 4.08", "S 0.00 1.84 1.55", "S 1.60 -0.92 1.55", "S -1.60 -0.92 1.55", "W 0.00 0.00 0.01"], "next_states_found": [{"higher_by_eV": {"HSE06": 0.03}, "net_spin_μB": 1, "structure": "One K lies 2.53 Å beyond the sheet's outer plane of atoms, in a hollow, with 3 S at 3.14 Å."}]}], "lowest_neutral_shapes_of_the_search": [{"method": "r²SCAN+rVV10, roughly, in the small cell", "above_the_lowest_eV": 0.0, "net_spin_μB": 1, "structure": "One K lies 2.46 Å beyond the sheet's outer plane of atoms, in line with a site of W along the normal, with 3 S at 3.06 and 3.08 (×2) Å and 1 W at 4.02 Å."}, {"method": "r²SCAN+rVV10, roughly, in the small cell", "above_the_lowest_eV": 0.03, "net_spin_μB": 1, "structure": "One K lies 2.45 Å beyond the sheet's outer plane of atoms, in a hollow, with 3 S at 3.05 and 3.08 (×2) Å."}], "run_times": ["r²SCAN+rVV10 single point in our DFT code (48 atoms): 13 s on 4 vCPUs (AMD EPYC).", "r²SCAN+rVV10 rough relaxations of the search, up to eight in turn, in our DFT code, 14 runs (49 atoms): 83 to 12,953 s each on 4 vCPUs (AMD EPYC, Intel Xeon).", "relaxations with a learned potential, and not DFT (49 atoms): 12 s on one shared H100.", "relaxations with the learned potential PET-MAD, and not DFT (49 atoms): 139 s on 16 vCPUs (AMD EPYC).", "r²SCAN+rVV10 single point in our DFT code, 4 runs (108 to 109 atoms): 21 to 55 s each on 16 vCPUs (AMD EPYC).", "r²SCAN+rVV10 relaxation in our DFT code, 12 runs (109 atoms): 32 to 1,000 s each on 16 vCPUs (AMD EPYC, Intel Xeon).", "HSE06 single point in our DFT code (108 atoms): 15 s on one H200.", "HSE06 relaxation in our DFT code, 6 runs (109 atoms): 13 to 27 s each on one H200.", "HSE06 search for a lower electronic state in our DFT code, 2 runs (109 atoms): 33 to 57 s each on one H200.", "HSE06 search for a lower electronic state in our DFT code, 2 runs (109 atoms): 2,650 to 8,692 s each on 16 vCPUs (Intel Xeon).", "r²SCAN+rVV10 search for a lower electronic state in our DFT code, 4 runs (109 atoms): 94 to 574 s each on 16 vCPUs (AMD EPYC, AMD EPYC 9R45, Intel Xeon).", "screened hybrid single point in our DFT code (108 atoms): 20 s on one H200.", "screened hybrid single point with a search for a lower electronic state in our DFT code (109 atoms): 37 s on one H200.", "rev-vdW-DF2 single point in our DFT code (108 atoms): 19 s on 16 vCPUs (AMD EPYC).", "rev-vdW-DF2 relaxation with a search for a lower electronic state in our DFT code, 2 runs (109 atoms): 34 to 110 s each on 16 vCPUs (AMD EPYC).", "r²SCAN+rVV10 spin–orbit single point in our DFT code (108 atoms): 9 s on one H200.", "r²SCAN+rVV10 spin–orbit single point with a search for a lower electronic state in our DFT code, 2 runs (109 atoms): 15 to 37 s each on one H200.", "r²SCAN+rVV10 single point in our DFT code (243 atoms): 12 s on one H100.", "r²SCAN+rVV10 relaxation in our DFT code, 2 runs (244 atoms): 17 to 26 s each on one H200.", "screened hybrid single point with a search for a lower electronic state in our DFT code (109 atoms): 113 s on one H100."]}